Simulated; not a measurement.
{"reaction": "GaMe2(OH) → GaMe2 + OH", "what": "Loss of OH from hydroxodimethylgallium as a radical, in the gas", "ligands": {"Me": "methyl", "OH": "hydroxo"}, "about": "Each species is calculated as one uncharged molecule in vacuum, in its lowest form found, whatever its form in a real solid, liquid or vapour. Molecules are chosen to fill series, and some have never been made.", "series": ["Loss of OH from MMe2(OH) as a radical, in the gas", "Loss of X from GaMe2X as a radical, in the gas", "Loss of OH from Ga(OH)Z2 as a radical, in the gas", "Loss of OH from Ga(OH)ₙMe₃₋ₙ as a radical, in the gas"], "method": {"program": "The DFT code, in Gaussian basis sets, with all electrons and scalar relativity (X2C).", "structures": "Shapes, conformers and spins were searched with the learned potential OrbMol-v2. The lowest few of each spin were then relaxed in PBE0-D3(BJ), which also gave the harmonic vibrations. That used x2c-TZVPPall on C and H, and the energies' basis on other atoms.", "energies": "Single points on those structures, each with a search for lower electronic states, in x2c-TZVPPall (quadruple zeta from K on) with added diffuse functions, and with no counterpoise correction. Open shells are unrestricted, and so is a singlet where that lowers it. Each species has the spin that is lowest in ωB97M-V, which is the main method. ωB97M(2) is a double hybrid.", "CCSD(T)": "On restricted Hartree–Fock orbitals, in x2c-TZVPPall, plus MP2's change on going to x2c-QZVPPall with added diffuse functions. Hf to Hg instead have cc-pwCVTZ-PP and cc-pwCVQZ-PP, with core potentials. The valence is correlated, with any shells just under it, and the rest is frozen. It isn't extrapolated to a complete basis.", "thermal_terms": "An ideal gas at 1 bar, of rigid rotors with PBE0-D3(BJ)'s unscaled harmonic vibrations. The entropy of modes under about 100 cm⁻¹ is damped by Grimme's formula. Only one conformer counts, so entropies and free energies of floppy molecules are rough. All the methods share these terms, and the spin–orbit shift.", "charges_and_bond_orders": "Intrinsic charges and spin populations come from the DFT code's own form of intrinsic atomic orbitals, and bond orders are Wiberg–Mayer indices in similar orbitals.", "spin_orbit_coupling": "Only degenerate radicals' first-order lowering is counted, from their PBE0 orbitals, or for a free atom from the DFT code's built-in PBE atom."}, "check_against_measurements": "This reaction counts as unchecked, as the check had too few cases like it. On 36 measured main-group bond enthalpies (nearly all to H, halogens or alkyls, and none of them to Ga or In), ωB97M-V is off by a mean of 10 kJ/mol (3.1%), and passes the marks that were set beforehand.", "check_of_the_search": "Of 139 random reactions that were searched again, with 2.5 times the effort and other random starts, 0 of 263 species and 2 of 32 saddles came out over 4 kJ/mol lower. The largest fall in a barrier was 41 kJ/mol (13%). The reaction enthalpies moved by a mean of 0.1 kJ/mol (0.04%). That leaves out 1 whose repeat hadn't ended.", "products_less_reactants": {"enthalpy_at_298_K_kJ_per_mol": {"ωB97M-V": 453.6, "PBE0-D3(BJ)": 441.2, "r²SCAN-D4": 443.2, "ωB97M(2)": 462.2, "CCSD(T)": 462.3}, "agreement": "The 5 values agree on its sign. They span 21 kJ/mol, or 5% of ωB97M-V's.", "its_parts_kJ_per_mol": {"ωB97M-V electronic energy": 467.0, "spin–orbit shift": -0.8, "PBE0-D3(BJ) zero-point energy": -17.7, "heating to 298 K": 5.1}, "PBE0-D3(BJ)_entropy_at_298_K_J_per_mol_K": 147, "ωB97M-V_Gibbs_energy_at_1_bar_kJ_per_mol": {"298 K": 410, "500 K": 380, "700 K": 350}, "D3(BJ)_dispersion's_part_of_PBE0's_value_kJ_per_mol": 2.3}, "the_broken_bond_in_PBE0-D3(BJ)": {"ligand": "OH", "distances_Å": {"Ga–O": 1.796}, "bond_order": 0.87, "relaxed_force_constant_N_per_m": 343, "ligand's_intrinsic_charge_e": -0.46, "ligand's_Bader_charge_e": -0.67, "electronic_energy_to_part_the_unrelaxed_fragments_kJ_per_mol": 460, "their_relaxation_afterwards_kJ_per_mol": {"the rest": -6, "the ligand": 0}}, "ceilings_on_the_rate": {"method": "A rough ceiling, as no path was searched: the equilibrium constant, times the rate at which the two products would rejoin if every collision of hard spheres 5 Å across did so, and at most kT/h. A barrier to rejoining, a change of spin or the need to line up makes the real rate lower, perhaps by powers of ten. It's the forward rate alone, in the high-pressure limit, so a small molecule at a reactor's pressure can be far slower, and a surface far faster. The rates aren't checked against measurements, and an error of 10 kJ/mol changes one 8-fold at 300 °C. The methods share their entropies, whose error can be tenfold too, and isn't in the spread.", "200 °C": {"log10_of_the_rate_per_s": {"ωB97M-V": -32.3, "PBE0-D3(BJ)": -31.0, "r²SCAN-D4": -31.2, "ωB97M(2)": -33.3, "CCSD(T)": -33.3}, "spread_across_methods_in_powers_of_ten": 2.3, "in_ωB97M-V": {"set_by": "the products' parting", "ΔH_kJ_per_mol": 454, "log10_of_the_prefactor_of_exp(−ΔH/RT)_per_s": 17.8}}, "300 °C": {"log10_of_the_rate_per_s": {"ωB97M-V": -23.6, "PBE0-D3(BJ)": -22.5, "r²SCAN-D4": -22.7, "ωB97M(2)": -24.4, "CCSD(T)": -24.4}, "spread_across_methods_in_powers_of_ten": 1.9, "in_ωB97M-V": {"set_by": "the products' parting", "ΔH_kJ_per_mol": 453, "log10_of_the_prefactor_of_exp(−ΔH/RT)_per_s": 17.7}}, "400 °C": {"log10_of_the_rate_per_s": {"ωB97M-V": -17.5, "PBE0-D3(BJ)": -16.6, "r²SCAN-D4": -16.7, "ωB97M(2)": -18.2, "CCSD(T)": -18.2}, "spread_across_methods_in_powers_of_ten": 1.6, "in_ωB97M-V": {"set_by": "the products' parting", "ΔH_kJ_per_mol": 453, "log10_of_the_prefactor_of_exp(−ΔH/RT)_per_s": 17.6}}}, "species": [{"species": "GaMe2(OH)", "name": "hydroxodimethylgallium", "formula": "C2H7GaO", "spin": "singlet", "starts_relaxed": {"by the learned potential": 24, "by DFT, until clearly higher": 1}, "in_PBE0-D3(BJ)": {"bonds_to_the_centre": [{"ligand": "Me", "count": 1, "distances_Å": {"Ga–C": 1.944}, "bond_order": 0.88, "relaxed_force_constant_N_per_m": 244, "ligand's_intrinsic_charge_e": -0.29}, {"ligand": "Me", "count": 1, "distances_Å": {"Ga–C": 1.954}, "bond_order": 0.86, "relaxed_force_constant_N_per_m": 234, "ligand's_intrinsic_charge_e": -0.31}, {"ligand": "OH", "count": 1, "distances_Å": {"Ga–O": 1.796}, "bond_order": 0.87, "relaxed_force_constant_N_per_m": 343, "ligand's_intrinsic_charge_e": -0.46}], "angles_degrees": {"C–Ga–C": [131], "C–Ga–O": [112, 117]}, "centre's_charge_e": {"intrinsic": 1.06, "Bader": 1.47}, "dipole_moment_D": 1.89, "highest_filled_level_eV": -7.75, "orbital_gap_eV": 7.25, "zero_point_energy_kJ_per_mol": 223.3, "entropy_at_298_K_J_per_mol_K": 359, "strongest_harmonic_infrared_bands_[cm⁻¹,km/mol]": [[403, 86], [609, 46], [668, 102], [777, 53], [831, 102]], "atoms_Å": "Ga 0.000 0.000 0.000; C 0.017 -1.740 0.866; H 1.021 -2.158 0.943; H -0.617 -2.433 0.313; H -0.399 -1.650 1.872; C 1.455 1.198 -0.515; H 1.291 2.194 -0.100; H 1.487 1.298 -1.603; H 2.424 0.834 -0.175; O -1.669 0.552 -0.367; H -1.722 1.410 -0.788"}}, {"species": "GaMe2", "name": "dimethylgallium", "formula": "C2H6Ga", "spin": "doublet", "⟨S²⟩_in_ωB97M-V": 0.752, "starts_relaxed": {"by the learned potential": 16, "by DFT, until clearly higher": 1}, "in_PBE0-D3(BJ)": {"bonds_to_the_centre": [{"ligand": "Me", "count": 2, "distances_Å": {"Ga–C": 1.987}, "bond_order": 0.91, "relaxed_force_constant_N_per_m": 194, "ligand's_intrinsic_charge_e": -0.29}], "angles_degrees": {"C–Ga–C": [119]}, "centre's_charge_e": {"intrinsic": 0.59, "Bader": 0.81}, "centre's_intrinsic_spin_population": 0.76, "dipole_moment_D": 0.6, "highest_filled_level_eV": -4.92, "orbital_gap_eV": 3.0, "zero_point_energy_kJ_per_mol": 183.1, "entropy_at_298_K_J_per_mol_K": 323, "strongest_harmonic_infrared_bands_[cm⁻¹,km/mol]": [[501, 15], [542, 47], [774, 46], [3034, 21], [3117, 23]], "atoms_Å": "Ga 0.000 0.000 0.000; C -1.288 1.513 0.033; H -2.284 1.221 0.361; H -0.901 2.288 0.702; H -1.352 1.936 -0.973; C 1.880 0.365 -0.533; H 2.501 -0.528 -0.547; H 2.306 1.087 0.170; H 1.880 0.819 -1.527"}}, {"species": "OH", "name": "hydroxyl radical", "formula": "HO", "smiles": "[OH]", "spin": "doublet", "⟨S²⟩_in_ωB97M-V": 0.753}], "run_times": ["search over shapes, conformers and spins, with the learned potential OrbMol-v2, 3 runs (2 to 11 atoms): 14 to 30 s each on 4 vCPUs (AMD EPYC, Intel Xeon).", "PBE0-D3(BJ) relaxations and vibrations, in the DFT code, 3 runs (2 to 11 atoms): 5 to 87 s each on 4 vCPUs (AMD EPYC).", "single points in four functionals, with PBE0's charges and bond orders, in the DFT code, 3 runs (2 to 11 atoms): 8 to 62 s each on 4 vCPUs (AMD EPYC).", "CCSD(T) in a triple-zeta basis, and MP2 in a quadruple-zeta one, in the DFT code (11 atoms): 18 s on 16 vCPUs (AMD EPYC).", "CCSD(T) in a triple-zeta basis, and MP2 in a quadruple-zeta one, in the DFT code (9 atoms): 42 s on 8 vCPUs (AMD EPYC).", "CCSD(T) in a triple-zeta basis, and MP2 in a quadruple-zeta one, in the DFT code (2 atoms): 3 s on 4 vCPUs (AMD EPYC).", "PBE0-D3(BJ) single points of the two unrelaxed fragments, in the DFT code (9 atoms): 10 s on 4 vCPUs (AMD EPYC)."]}